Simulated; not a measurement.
{"formula": "CrC", "space_group": "P-6m2", "property": "magnetic ground state among collinear orders", "method": {"name": "r²SCAN", "program": "dft", "known_error": "On metals of V to Ni other than oxides and halides in our tests, it told rightly whether a magnet has a net moment or is an antiferromagnet in 82 of 96, made strong magnets' net moments 14% too large on average, and gave moments to 13 of 22 that have no magnetic order. Its competing phases and elements may have used one too. Put on one zero, their energies agreed within 0.13 meV per atom in nine of ten, but about one magnetic run in fifty ended in another state."}, "notes": ["r²SCAN puts the magnetic metals Cr, Fe and Co too low in energy beside many of their compounds, so one that has been made can seem unstable, most of all where that element is among its competing phases."], "structure": {"cell": {"a": 2.694, "c": 2.604}, "sites": [["Cr", "1a", 0, 0, 0], ["C", "1d", "1/3", "2/3", 0.5]], "relaxed_in": "r²SCAN", "starting_structure": "a calculated one from the Alexandria database"}, "values": {"magnetic_order": "none", "kind_of_order_is_decided_in_this_method": true, "net_moment_μB_per_formula_unit": 0.0}, "ground_state": {"method": "r²SCAN", "program": "dft", "energy_above_hull_meV_per_atom": 89}, "notes_on_the_results": {"notes": ["No lower state came from starting with parallel or opposed spins."]}}